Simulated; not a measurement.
{"formula": "Zr5Al", "space_group": "P4/mmm", "property": "relaxed structure and formation energy", "method": {"name": "r²SCAN", "program": "dft", "known_error": "On alloys and other crystals with few anions or none in our tests, it missed measured formation enthalpies by 0.05 eV per atom and volumes by 1.5% on average. Its competing phases and elements may have used any of our builds. Put on one zero, their energies agreed within 0.13 meV per atom in nine of ten, but about one magnetic run in fifty ended in another state."}, "notes": ["A learned potential took the relaxation's first steps, and DFT finished it. No distortion of lower symmetry was looked for, except any that an order of spins or orbitals brings, so the crystal may be unstable against one.", "The hull is built from a list of measured and predicted phases of these elements, in the same method. Most of those were relaxed by a learned potential and then loosely by DFT, which in a few left the potential's cell as it was.", "In our tests the cohesive energies of 22 transition metals missed by 0.4 eV per atom on average, and a compound carries its elements' errors in proportion.", "The states at the Fermi level are averaged over about 0.1 eV.", "A label such as Zr1 counts that element's sites, in the structure's order.", "The formation energy is relative to ω-Zr (lower in r²SCAN than its usual form) and fcc Al."], "structure": {"cell": {"a": 3.166, "c": 13.19}, "sites": [["Zr", "1a", 0, 0, 0], ["Zr", "2g", 0, 0, 0.3496], ["Zr", "2h", 0.5, 0.5, 0.1732], ["Al", "1d", 0.5, 0.5, 0.5]], "relaxed_in": "r²SCAN", "before_relaxation": {"source": "a calculated one from the Alexandria database", "space_group": "P4/mmm", "cell": {"a": 3.163, "c": 13.201}, "sites": [["Zr", "1a", 0, 0, 0], ["Zr", "2g", 0, 0, 0.3487], ["Zr", "2h", 0.5, 0.5, 0.1725], ["Al", "1d", 0.5, 0.5, 0.5]]}}, "values": {"formation_energy_eV_per_atom": -0.112, "energy_above_hull_meV_per_atom": 95, "cohesive_energy_eV_per_atom": 5.45, "band_gap_eV": 0.0, "states_at_fermi_level_per_eV_per_atom": 1.08, "unenhanced_sommerfeld_coefficient_mJ_per_K2_per_mol_of_atoms": 2.55, "density_g_per_cm3": 6.07, "volume_Å3_per_atom": 22.04, "magnetic_order": "none", "dimensions_of_bonding": 3, "is_polar": false, "nearest_neighbours_Å": {"Zr–Al": 2.99, "Zr–Zr": 3.17}, "neighbours": {"Zr1": "12 Zr (4 at 3.17 and 8 at 3.20 Å) [cuboctahedron]", "Zr2": "4 Al at 2.99 Å and 8 Zr (4 at 3.17 and 4 at 3.23 Å) [cuboctahedron]", "Zr3": "12 Zr (4 at 3.17, 4 at 3.20 and 4 at 3.23 Å) [cuboctahedron]", "Al": "8 Zr at 2.99 Å and 4 Al at 3.17 Å [cuboctahedron]"}, "lowest_mixture_of_other_formulas": [{"formula": "Zr3Al", "space_group": "Pm-3m", "share_of_atoms": 0.667, "formation_energy_eV_per_atom": -0.309, "structure_is_from": "the Materials Project"}, {"formula": "Zr", "share_of_atoms": 0.333}], "energy_above_that_mixture_meV_per_atom": 95}, "notes_on_the_results": {"notes": ["Another structure of this formula, one from Alexandria in space group Cmmm, lies 58 meV per atom below the crystal. That structure has a formation energy of −0.170 eV per atom and 21.8 Å³ per atom, and is listed with 6 atoms in its primitive cell. On its own mesh of k-points, that structure's gap is zero in r²SCAN.", "No lower state came from starting with parallel or opposed spins."]}, "run_times": {"relaxation_and_ground_state": ["The learned potential PET-MAD, first guess at the structure, which DFT may not use (6 atoms): 17 s on 4 vCPUs (AMD EPYC).", "r²SCAN single point, 18 runs: from 8 s (6 atoms, 256 k-points, light settings) to 62 s (12 atoms, 128 k-points, spin-polarised, light settings) on 4 vCPUs (Intel Xeon), summing to 8.2 min.", "r²SCAN relaxation (6 atoms, 288 k-points, 6 steps): 52 s on 4 vCPUs (Intel Xeon).", "r²SCAN single point with band energies (6 atoms, 324 k-points, bands at 175 k-points): 20 s on 4 vCPUs (Intel Xeon).", "Together these used 39 vCPU-minutes."]}}